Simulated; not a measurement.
{"formula": "TiV5(PO4)6", "space_group": "P1", "property": "refractive index and optical absorption", "method": {"name": "r²SCAN+U by independent particles, moved to HSE06's gap, without excitons, local fields, phonons or spin–orbit coupling", "program": "dft", "known_error": "Our tests don't cover a spectrum that fails its checks."}, "notes": ["HSE06 can hold up moments and open a false gap in a compound that is really a metal, as many with one d electron or a mixed valence are.", "The remaining notes are on the crystal's structure and ground state.", "In our tests on oxides, the gap in r²SCAN with a U missed measured ones by 0.5 eV on average, and was about as often too wide as too narrow.", "r²SCAN+U can choose the wrong magnetic order, or give one to a crystal that really has none.", "With a U, an order of the d orbitals can distort a crystal far more than it really does."], "caution": "Some of these results are doubtful; see the notes after them.", "structure": {"cell": {"a": 8.39, "b": 8.443, "c": 8.474, "alpha": 60.68, "beta": 61.01, "gamma": 61.14}, "sites": [["Ti", "1a", 0, 0, 0], ["V", "1a", 0.1453, 0.1417, 0.1455], ["V", "1a", 0.2886, 0.2832, 0.2855], ["V", "1a", 0.5004, 0.5026, 0.504], ["V", "1a", 0.6455, 0.6431, 0.6444], ["V", "1a", 0.7887, 0.7827, 0.7872], ["P", "1a", 0.0998, 0.6845, 0.3944], ["P", "1a", 0.1892, 0.6001, 0.8952], ["P", "1a", 0.3958, 0.099, 0.6871], ["P", "1a", 0.6, 0.8901, 0.1881], ["P", "1a", 0.6878, 0.3923, 0.1012], ["P", "1a", 0.8929, 0.1866, 0.6006], ["O", "1a", 0.0361, 0.6427, 0.8216], ["O", "1a", 0.0519, 0.2028, 0.404], ["O", "1a", 0.0799, 0.8872, 0.2366], ["O", "1a", 0.1388, 0.7587, 0.9674], ["O", "1a", 0.1416, 0.5315, 0.325], ["O", "1a", 0.2047, 0.4011, 0.0522], ["O", "1a", 0.2362, 0.0772, 0.888], ["O", "1a", 0.2537, 0.6487, 0.4641], ["O", "1a", 0.3269, 0.1393, 0.5326], ["O", "1a", 0.3893, 0.5931, 0.7387], ["O", "1a", 0.4018, 0.0464, 0.207], ["O", "1a", 0.4597, 0.2558, 0.6534], ["O", "1a", 0.5345, 0.321, 0.1381], ["O", "1a", 0.5555, 0.8987, 0.7027], ["O", "1a", 0.5931, 0.7312, 0.3876], ["O", "1a", 0.6436, 0.8199, 0.0354], ["O", "1a", 0.6516, 0.4537, 0.2577], ["O", "1a", 0.703, 0.553, 0.9003], ["O", "1a", 0.7357, 0.3853, 0.5928], ["O", "1a", 0.7603, 0.9624, 0.1406], ["O", "1a", 0.8224, 0.0318, 0.6431], ["O", "1a", 0.89, 0.2338, 0.0773], ["O", "1a", 0.8967, 0.6995, 0.553], ["O", "1a", 0.9654, 0.1361, 0.7605]], "relaxed_in": "r²SCAN+U (U = 1.4 eV on Ti and 1 eV on V)", "starting_structure": "a calculated one from the Materials Project"}, "values": {"refractive_index_at_589_nm": null, "onset_of_direct_absorption_at_1_per_μm_eV": null}, "ground_state": {"method": "r²SCAN+U", "program": "dft", "energy_above_hull_meV_per_atom": 32, "magnetic_order": "antiferromagnetic", "kind_of_order_is_decided_in_this_method": false}, "notes_on_the_results": {"notes": ["The unshifted direct gap is under 0.15 eV. The dipoles grow as one over that gap, and a shift doesn't shrink them, so the absorption near the edge can be far too high. So none of the figures in these notes is given as a value.", "Optical spectrum by independent particles, in the DFT code with r²SCAN+U, without excitons, local fields, phonons or spin–orbit coupling. Every transition is moved up by 0.53 eV, which makes the least direct gap 0.60 eV, as in HSE06. That is also its band gap, to within 0.02 eV.", "The transition across r²SCAN+U's least direct gap is weak: its Kane energy 2|p|²/m is 0.01 eV, as a mean over polarisations. No transition at that point up to 3.0 eV higher has a mean Kane energy of 1 eV. But absorption is strong just above that gap, from transitions at other k-points, so this one doesn't describe the edge, which is given no Kane energy.", "Averaged over polarisations, absorption reaches 1 per μm (10⁴ cm⁻¹) at 0.60 eV, which is 0.01 eV above the band gap of 0.59 eV, and 10 per μm at 0.60 eV. At 589 nm (2.10 eV) it is 1.5 per μm.", "Up to 8 eV, the mean ε₂, smoothed by 0.1 eV, has peaks of 0.89 at 2.5 eV, 1.7 at 4.9 eV and 1.7 at 5.6 eV.", "With the ions held, the mean permittivity is 8.15 in the static limit, for a long-wave index of 2.86 and a birefringence of 1.897. At 589 nm the mean refractive index is 1.88 (1.68 at 58° from a, 1.86 at 48° from b and 2.07 at 22° from c), with a birefringence of 0.396. That photon's energy lies above the direct gap, so the index there is the real part of a complex one, and can change fast with the wavelength. The mean index rises by 0.1202 from 656 to 486 nm, for an Abbe number of 7.3, which doesn't count, since the crystal absorbs at or near those wavelengths.", "Sunlight (AM1.5G) offers 62.5 mA/cm² above the band gap of 0.59 eV, of which a film 500 nm thick on a mirror, with no reflection at its front, absorbs 37.1. With only the radiative loss of a perfect absorber with that gap, the film's efficiency would be 10.6%.", "The shift exceeds the gap that it corrects, so the strength of the absorption near the edge is uncertain. In a magnet one shift for all transitions is crude, and those within an ion's own shell, which colour many such crystals, are missing.", "The remaining notes are on the crystal's structure and ground state.", "The crystal's structure is within 0.1 Å of space group R3.", "The crystal's relaxation began in space group R3 with 36 atoms in the primitive cell, and didn't keep that symmetry.", "The magnetic order is undecided, since the lowest states are too close to rank with confidence."]}, "run_times": {"this_property": ["HSE06 single point with band energies, 3 runs (72 atoms, 8 k-points, spin-polarised): from 6.5 min to 7.2 min (both of those: bands at 9 k-points) on 32 vCPUs (AMD EPYC), summing to 20 min.", "PBEsol+U single point, 2 runs (72 atoms, 4 k-points, spin-polarised): 13 to 18 s each on 16 vCPUs (AMD EPYC).", "PBEsol+U search for the lowest filling of the orbitals (72 atoms, 4 k-points, spin-polarised, light settings): 8.0 min on 16 vCPUs (AMD EPYC).", "r²SCAN+U single point with independent-particle optics (72 atoms, 108 k-points, 506 bands, k·p interpolation between the k-points, spin-polarised): 11 min on 32 vCPUs (AMD EPYC).", "r²SCAN+U single point with independent-particle optics (72 atoms, 108 k-points, 1 k-point for the optics, 141 empty bands, spin-polarised): 18 min on 32 vCPUs (AMD EPYC).", "Together these used 29 vCPU-hours."]}}